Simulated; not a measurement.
{"material": "amorphous Sc₀.₉Nd₀.₁O₁.₂₉N₀.₁₄ on GaN", "family": "amorphous insulators on GaN and silicon carbide", "design": {"channel": "GaN", "host": "Sc", "guest": "Nd", "share": 0.1, "nitrogen": 0.1}, "what": "one periodic stack of amorphous Sc₀.₉Nd₀.₁O₁.₂₉N₀.₁₄ and GaN(0001), with two interfaces", "formula": "Ga120Nd5Sc43H18N128O69", "method": "Quenched from the melt with the learned potential PET-MAD, and partly relaxed in r²SCAN (our DFT code) with the channel's inner planes held. The barriers use this stack's line-up, HSE06 edges for the channel, and dielectric-dependent PBE0 edges for the vibrating glass. The channel is two mirrored halves, whose backs are capped with hydrogen and face each other across a gap.", "check_against_measurements": {"summary": "Barriers for holes were compared with 18 photoemission values from three groups, mostly of simple oxides on GaN. A change of insulator within one group's values was 0.63 eV off, against 1.03 eV for predicting no change, but among the metal oxides alone it was hardly better than predicting no change. Barriers for electrons failed the same check (1.6 eV off, no better than no change), and oxynitrides, the interface's own dipole and the other properties are unchecked.", "properties": {"barrier for holes": {"bar": "missed, with an error in a change of 0.63 eV, where 0.5 was allowed and predicting no change gives 1.03", "least_change_taken_as_resolved": "0.65 eV"}}, "failed": {"barrier for electrons": "an error in a change of 1.63 eV, against a bar of 0.50 and 1.60 for predicting no change"}}, "known_limit": "Against 12 measured cases on GaN and SiC, ten of this method's conduction edges were within about 0.8 eV, as often high as low. MgO's was about 3 eV too low, and that of an oxide of Al and Ti 1.5 eV too high. So a change in the barrier for electrons between insulators was no better than predicting none. Where our DFT code holds a lanthanide's 4f shell in the core, it uses pslibrary's PAW files with an added f projector. That projector was set by agreement with VASP, so a repeat in VASP isn't wholly independent.", "caveats": ["The learned potential treated Nd as La. DFT has Nd with its 4f shell in the core, so the edges leave out any 4f levels.", "By our own rule, a cell is partly crystallised if its cations' strongest Bragg peak is over half a perfect crystal's. Glassy ones have 0.15 to 0.4 of it, and some lie between.", "The hybrid's gaps of these glasses can miss those of real films by about 2 eV either way. Silica's is 9.9 eV against a measured 8.9 (Afanas'ev and Stesmans, 2000), and MgO's barriers on GaN are 2.3 eV for holes and 0.1 for electrons, against a measured 1.2 and 2.8 (Supardan and colleagues, 2019)."], "quench_ps": 13.8, "partly_crystallised": false, "strongest_bragg_peak_of_the_cations": 0.304, "barriers_ev": {"electrons": 1.681, "holes": -0.084}, "r2scan_gap_at_one_k_point_ev": 1.81, "largest_force_left_ev_angstrom": 0.066, "structure_from_learned_potential": {"lattice_angstrom": [[9.567, 5.524, 0.0], [-9.567, 5.524, 0.0], [0.0, 0.0, 46.771]], "sites_fractional": [["Ga", 0.0021, 0.5035, 0.6006], ["Ga", 0.1692, 0.8384, 0.6001], ["Ga", 0.0013, 0.0, 0.5984], ["Ga", 0.1709, 0.3353, 0.6007], ["Ga", 0.3364, 0.6721, 0.5978], ["Ga", 0.3367, 0.167, 0.6012], ["Ga", 0.5049, 0.5059, 0.6007], ["Ga", 0.6685, 0.8344, 0.5995], ["Ga", 0.4992, 0.0015, 0.6008], ["Ga", 0.6687, 0.3353, 0.5923], ["Ga", 0.834, 0.6693, 0.6028], ["Ga", 0.8372, 0.1668, 0.6], ["N", 0.1669, 0.6694, 0.5862], ["N", 0.3359, 0.0032, 0.5859], ["N", 0.1707, 0.1693, 0.5867], ["N", 0.3356, 0.502, 0.5864], ["N", 0.5039, 0.8384, 0.5858], ["N", 0.5009, 0.3359, 0.5868], ["N", 0.6696, 0.6689, 0.5861], ["N", 0.8348, 0.0004, 0.5856], ["N", 0.6687, 0.1672, 0.5866], ["N", 0.8359, 0.503, 0.5863], ["N", 0.0004, 0.8326, 0.5862], ["N", 0.0041, 0.337, 0.5871], ["Ga", 0.1666, 0.6673, 0.5443], ["Ga", 0.3334, 0.0002, 0.5444], ["Ga", 0.1672, 0.1671, 0.5446], ["Ga", 0.3334, 0.4999, 0.5445], ["Ga", 0.501, 0.8342, 0.5441], ["Ga", 0.4979, 0.3336, 0.5438], ["Ga", 0.6675, 0.6671, 0.5446], ["Ga", 0.8334, 0.9995, 0.5441], ["Ga", 0.6667, 0.1645, 0.5437], ["Ga", 0.8359, 0.5029, 0.5438], ["Ga", 0.9999, 0.8328, 0.5446], ["Ga", 0.001, 0.3341, 0.5448], ["N", 0.0, 0.5, 0.5307], ["N", 0.1667, 0.8333, 0.5307], ["N", 0.0, 0.0, 0.5307], ["N", 0.1667, 0.3333, 0.5307], ["N", 0.3333, 0.6667, 0.5307], ["N", 0.3333, 0.1667, 0.5307], ["N", 0.5, 0.5, 0.5307], ["N", 0.6667, 0.8333, 0.5307], ["N", 0.5, 0.0, 0.5307], ["N", 0.6667, 0.3333, 0.5307], ["N", 0.8333, 0.6667, 0.5307], ["N", 0.8333, 0.1667, 0.5307], ["Ga", 0.0, 0.5, 0.4888], ["Ga", 0.1667, 0.8333, 0.4888], ["Ga", 0.0, 0.0, 0.4888], ["Ga", 0.1667, 0.3333, 0.4888], ["Ga", 0.3333, 0.6667, 0.4888], ["Ga", 0.3333, 0.1667, 0.4888], ["Ga", 0.5, 0.5, 0.4888], ["Ga", 0.6667, 0.8333, 0.4888], ["Ga", 0.5, 0.0, 0.4888], ["Ga", 0.6667, 0.3333, 0.4888], ["Ga", 0.8333, 0.6667, 0.4888], ["Ga", 0.8333, 0.1667, 0.4888], ["N", 0.1667, 0.6667, 0.4751], ["N", 0.3333, 1.0, 0.4751], ["N", 0.1667, 0.1667, 0.4751], ["N", 0.3333, 0.5, 0.4751], ["N", 0.5, 0.8333, 0.4751], ["N", 0.5, 0.3333, 0.4751], ["N", 0.6667, 0.6667, 0.4751], ["N", 0.8333, 1.0, 0.4751], ["N", 0.6667, 0.1667, 0.4751], ["N", 0.8333, 0.5, 0.4751], ["N", 0.0, 0.8333, 0.4751], ["N", 1.0, 0.3333, 0.4751], ["Ga", 0.1667, 0.6667, 0.4333], ["Ga", 0.3333, 1.0, 0.4333], ["Ga", 0.1667, 0.1667, 0.4333], ["Ga", 0.3333, 0.5, 0.4333], ["Ga", 0.5, 0.8333, 0.4333], ["Ga", 0.5, 0.3333, 0.4333], ["Ga", 0.6667, 0.6667, 0.4333], ["Ga", 0.8333, 1.0, 0.4333], ["Ga", 0.6667, 0.1667, 0.4333], ["Ga", 0.8333, 0.5, 0.4333], ["Ga", 0.0, 0.8333, 0.4333], ["Ga", 1.0, 0.3333, 0.4333], ["N", 0.0, 0.5, 0.4196], ["N", 0.1667, 0.8333, 0.4196], ["N", 0.0, 0.0, 0.4196], ["N", 0.1667, 0.3333, 0.4196], ["N", 0.3333, 0.6667, 0.4196], ["N", 0.3333, 0.1667, 0.4196], ["N", 0.5, 0.5, 0.4196], ["N", 0.6667, 0.8333, 0.4196], ["N", 0.5, 0.0, 0.4196], ["N", 0.6667, 0.3333, 0.4196], ["N", 0.8333, 0.6667, 0.4196], ["N", 0.8333, 0.1667, 0.4196], ["Ga", 0.0, 0.5, 0.3778], ["Ga", 0.1667, 0.8333, 0.3778], ["Ga", 0.0, 0.0, 0.3778], ["Ga", 0.1667, 0.3333, 0.3778], ["Ga", 0.3333, 0.6667, 0.3778], ["Ga", 0.3333, 0.1667, 0.3778], ["Ga", 0.5, 0.5, 0.3778], ["Ga", 0.6667, 0.8333, 0.3778], ["Ga", 0.5, 0.0, 0.3778], ["Ga", 0.6667, 0.3333, 0.3778], ["Ga", 0.8333, 0.6667, 0.3778], ["Ga", 0.8333, 0.1667, 0.3778], ["N", 0.1667, 0.6667, 0.3641], ["N", 0.3333, 1.0, 0.3641], ["N", 0.1667, 0.1667, 0.3641], ["N", 0.3333, 0.5, 0.3641], ["N", 0.5, 0.8333, 0.3641], ["N", 0.5, 0.3333, 0.3641], ["N", 0.6667, 0.6667, 0.3641], ["N", 0.8333, 1.0, 0.3641], ["N", 0.6667, 0.1667, 0.3641], ["N", 0.8333, 0.5, 0.3641], ["N", 0.0, 0.8333, 0.3641], ["N", 1.0, 0.3333, 0.3641], ["H", 0.3333, 1.0, 0.3423], ["H", 0.1667, 0.1667, 0.3423], ["H", 0.3333, 0.5, 0.3423], ["H", 0.5, 0.8333, 0.3423], ["H", 0.6667, 0.6667, 0.3423], ["H", 0.6667, 0.1667, 0.3423], ["H", 0.8333, 0.5, 0.3423], ["H", 0.0, 0.8333, 0.3423], ["H", 1.0, 0.3333, 0.3423], ["Ga", 0.0002, 0.5006, 0.0002], ["Ga", 0.169, 0.8335, 0.0016], ["Ga", 0.9982, 0.0026, 0.0013], ["Ga", 0.1672, 0.3342, 0.0001], ["Ga", 0.3342, 0.6676, 0.0009], ["Ga", 0.3319, 0.1665, 0.9985], ["Ga", 0.5015, 0.5006, 0.0003], ["Ga", 0.6668, 0.8355, 0.0008], ["Ga", 0.5005, 0.0023, 0.0002], ["Ga", 0.6665, 0.3354, 0.9999], ["Ga", 0.8353, 0.6685, 0.0003], ["Ga", 0.834, 0.1686, 0.0004], ["N", 0.1667, 0.6649, 0.0142], ["N", 0.3346, 0.0021, 0.0136], ["N", 0.167, 0.1682, 0.0135], ["N", 0.3351, 0.5011, 0.0136], ["N", 0.4998, 0.8347, 0.0139], ["N", 0.4999, 0.3336, 0.0134], ["N", 0.6678, 0.6686, 0.0135], ["N", 0.831, 0.0017, 0.0144], ["N", 0.6676, 0.1696, 0.0135], ["N", 0.8338, 0.5009, 0.0135], ["N", 0.001, 0.8353, 0.0137], ["N", 0.0001, 0.3344, 0.0136], ["Ga", 0.1666, 0.6661, 0.0559], ["Ga", 0.3339, 0.0009, 0.0554], ["Ga", 0.1674, 0.1672, 0.0554], ["Ga", 0.3336, 0.5, 0.0555], ["Ga", 0.5, 0.8336, 0.0557], ["Ga", 0.4998, 0.333, 0.0553], ["Ga", 0.6668, 0.6668, 0.0555], ["Ga", 0.833, 0.0003, 0.0559], ["Ga", 0.6669, 0.1672, 0.0554], ["Ga", 0.8334, 0.4999, 0.0555], ["Ga", 0.0, 0.8334, 0.0556], ["Ga", 0.0002, 0.3335, 0.0555], ["N", 0.0, 0.5, 0.0692], ["N", 0.1667, 0.8333, 0.0692], ["N", 0.0, 0.0, 0.0692], ["N", 0.1667, 0.3333, 0.0692], ["N", 0.3333, 0.6667, 0.0692], ["N", 0.3333, 0.1667, 0.0692], ["N", 0.5, 0.5, 0.0692], ["N", 0.6667, 0.8333, 0.0692], ["N", 0.5, 0.0, 0.0692], ["N", 0.6667, 0.3333, 0.0692], ["N", 0.8333, 0.6667, 0.0692], ["N", 0.8333, 0.1667, 0.0692], ["Ga", 0.0, 0.5, 0.1111], ["Ga", 0.1667, 0.8333, 0.1111], ["Ga", 0.0, 0.0, 0.1111], ["Ga", 0.1667, 0.3333, 0.1111], ["Ga", 0.3333, 0.6667, 0.1111], ["Ga", 0.3333, 0.1667, 0.1111], ["Ga", 0.5, 0.5, 0.1111], ["Ga", 0.6667, 0.8333, 0.1111], ["Ga", 0.5, 0.0, 0.1111], ["Ga", 0.6667, 0.3333, 0.1111], ["Ga", 0.8333, 0.6667, 0.1111], ["Ga", 0.8333, 0.1667, 0.1111], ["N", 0.1667, 0.6667, 0.1247], ["N", 0.3333, 1.0, 0.1247], ["N", 0.1667, 0.1667, 0.1247], ["N", 0.3333, 0.5, 0.1247], ["N", 0.5, 0.8333, 0.1247], ["N", 0.5, 0.3333, 0.1247], ["N", 0.6667, 0.6667, 0.1247], ["N", 0.8333, 1.0, 0.1247], ["N", 0.6667, 0.1667, 0.1247], ["N", 0.8333, 0.5, 0.1247], ["N", 0.0, 0.8333, 0.1247], ["N", 1.0, 0.3333, 0.1247], ["Ga", 0.1667, 0.6667, 0.1666], ["Ga", 0.3333, 1.0, 0.1666], ["Ga", 0.1667, 0.1667, 0.1666], ["Ga", 0.3333, 0.5, 0.1666], ["Ga", 0.5, 0.8333, 0.1666], ["Ga", 0.5, 0.3333, 0.1666], ["Ga", 0.6667, 0.6667, 0.1666], ["Ga", 0.8333, 1.0, 0.1666], ["Ga", 0.6667, 0.1667, 0.1666], ["Ga", 0.8333, 0.5, 0.1666], ["Ga", 0.0, 0.8333, 0.1666], ["Ga", 1.0, 0.3333, 0.1666], ["N", 0.0, 0.5, 0.1803], ["N", 0.1667, 0.8333, 0.1803], ["N", 0.0, 0.0, 0.1803], ["N", 0.1667, 0.3333, 0.1803], ["N", 0.3333, 0.6667, 0.1803], ["N", 0.3333, 0.1667, 0.1803], ["N", 0.5, 0.5, 0.1803], ["N", 0.6667, 0.8333, 0.1803], ["N", 0.5, 0.0, 0.1803], ["N", 0.6667, 0.3333, 0.1803], ["N", 0.8333, 0.6667, 0.1803], ["N", 0.8333, 0.1667, 0.1803], ["Ga", 0.0, 0.5, 0.2221], ["Ga", 0.1667, 0.8333, 0.2221], ["Ga", 0.0, 0.0, 0.2221], ["Ga", 0.1667, 0.3333, 0.2221], ["Ga", 0.3333, 0.6667, 0.2221], ["Ga", 0.3333, 0.1667, 0.2221], ["Ga", 0.5, 0.5, 0.2221], ["Ga", 0.6667, 0.8333, 0.2221], ["Ga", 0.5, 0.0, 0.2221], ["Ga", 0.6667, 0.3333, 0.2221], ["Ga", 0.8333, 0.6667, 0.2221], ["Ga", 0.8333, 0.1667, 0.2221], ["N", 0.1667, 0.6667, 0.2358], ["N", 0.3333, 1.0, 0.2358], ["N", 0.1667, 0.1667, 0.2358], ["N", 0.3333, 0.5, 0.2358], ["N", 0.5, 0.8333, 0.2358], ["N", 0.5, 0.3333, 0.2358], ["N", 0.6667, 0.6667, 0.2358], ["N", 0.8333, 1.0, 0.2358], ["N", 0.6667, 0.1667, 0.2358], ["N", 0.8333, 0.5, 0.2358], ["N", 0.0, 0.8333, 0.2358], ["N", 1.0, 0.3333, 0.2358], ["H", 0.3333, 1.0, 0.2576], ["H", 0.1667, 0.1667, 0.2576], ["H", 0.3333, 0.5, 0.2576], ["H", 0.5, 0.8333, 0.2576], ["H", 0.6667, 0.6667, 0.2576], ["H", 0.6667, 0.1667, 0.2576], ["H", 0.8333, 0.5, 0.2576], ["H", 0.0, 0.8333, 0.2576], ["H", 1.0, 0.3333, 0.2576], ["O", 0.9917, 0.6689, 0.9127], ["N", 0.0256, 0.6926, 0.6882], ["O", 0.2645, 0.9263, 0.7565], ["O", 0.3859, 0.0162, 0.8512], ["O", 0.6747, 0.5028, 0.6905], ["Sc", 0.0642, 0.8815, 0.7827], ["O", 0.4703, 0.1677, 0.7946], ["O", 0.9961, 0.1758, 0.9117], ["O", 0.3391, 0.8351, 0.6877], ["Sc", 0.1819, 0.201, 0.8949], ["Sc", 0.8402, 0.0121, 0.9357], ["Sc", 0.9826, 0.0222, 0.8332], ["O", 0.8168, 0.8397, 0.9117], ["O", 0.8612, 0.5775, 0.8435], ["Sc", 0.2573, 0.7469, 0.7794], ["O", 0.1744, 0.7079, 0.859], ["Sc", 0.7498, 0.6579, 0.817], ["Nd", 0.0511, 0.0908, 0.731], ["Sc", 0.6514, 0.3355, 0.7114], ["Sc", 0.0445, 0.5758, 0.8279], ["O", 0.4913, 0.1381, 0.7031], ["Sc", 0.679, 0.6752, 0.9382], ["O", 0.6675, 0.3376, 0.9592], ["N", 0.2216, 0.5591, 0.802], ["O", 0.341, 0.6832, 0.6377], ["O", 0.505, 0.5029, 0.9599], ["N", 0.1133, 0.7584, 0.8049], ["Sc", 0.6865, 0.3315, 0.7874], ["O", 0.889, 0.398, 0.775], ["Sc", 0.3539, 0.6845, 0.7166], ["O", 0.5931, 0.6978, 0.8013], ["N", 0.276, 0.2125, 0.7567], ["O", 0.9998, 0.5118, 0.6405], ["O", 0.7188, 0.1899, 0.8156], ["O", 0.2263, 0.0438, 0.8996], ["Sc", 0.1741, 0.6876, 0.6625], ["O", 0.5056, 0.5208, 0.6398], ["Sc", 0.6754, 0.8539, 0.8776], ["O", 0.6669, 0.8398, 0.6395], ["O", 0.5343, 0.1886, 0.9103], ["Sc", 0.998, 0.8372, 0.6645], ["O", 0.0159, 0.1499, 0.6862], ["Sc", 0.8331, 0.5042, 0.9342], ["O", 0.3474, 0.5327, 0.8575], ["Sc", 0.502, 0.8439, 0.9381], ["Sc", 0.3336, 0.4951, 0.9377], ["Sc", 0.3072, 0.6724, 0.88], ["O", 0.3392, 0.1628, 0.6408], ["Sc", 0.0097, 0.3401, 0.9352], ["O", 0.5067, 0.6722, 0.9108], ["O", 0.4896, 0.9995, 0.64], ["O", 0.1598, 0.0265, 0.8145], ["Sc", 0.3864, 0.0169, 0.8935], ["O", 0.8399, 0.1752, 0.9599], ["O", 0.8317, 0.839, 0.6857], ["O", 0.8291, 0.6613, 0.9605], ["Sc", 0.8316, 0.9945, 0.6636], ["Sc", 0.265, 0.4307, 0.769], ["N", 0.8468, 0.3764, 0.7037], ["O", 0.4939, 0.8095, 0.8589], ["O", 0.8844, 0.8522, 0.8019], ["O", 0.6864, 0.5329, 0.9097], ["Sc", 0.358, 0.0273, 0.6694], ["O", 0.3372, 0.8236, 0.9117], ["O", 0.5244, 0.0064, 0.9608], ["Sc", 0.3955, 0.1216, 0.7464], ["Sc", 0.1384, 0.832, 0.7198], ["Sc", 0.8912, 0.2148, 0.7812], ["Nd", 0.8341, 0.2241, 0.8661], ["Sc", 0.4986, 0.5251, 0.8819], ["O", 0.1685, 0.3579, 0.9609], ["O", 0.9988, 0.5034, 0.9595], ["O", 0.1388, 0.204, 0.8554], ["O", 0.1749, 0.8478, 0.6397], ["O", 0.8471, 0.1591, 0.6385], ["O", 0.9975, 0.8616, 0.7423], ["Sc", 0.5115, 0.0379, 0.8179], ["Sc", 0.1705, 0.151, 0.6605], ["O", 0.6792, 0.6765, 0.86], ["O", 0.1905, 0.338, 0.6413], ["O", 0.6928, 0.5083, 0.789], ["O", 0.34, 0.6745, 0.9604], ["N", 0.8309, 0.6646, 0.6424], ["Sc", 0.3127, 0.2082, 0.7993], ["Sc", 0.1757, 0.3773, 0.8317], ["O", 0.1837, 0.5201, 0.9138], ["O", 0.2039, 0.5331, 0.6871], ["O", 0.5142, 0.8641, 0.7371], ["O", 0.4098, 0.5879, 0.7467], ["Sc", 0.1657, 0.6698, 0.9374], ["O", 0.8148, 0.0127, 0.8551], ["Sc", 0.9957, 0.4625, 0.738], ["O", 0.622, 0.2262, 0.7491], ["Sc", 0.6465, 0.0567, 0.7255], ["O", 0.0063, 0.0027, 0.6386], ["O", 0.9762, 0.9991, 0.9623], ["O", 0.4924, 0.6787, 0.6856], ["Nd", 0.0606, 0.896, 0.9329], ["O", 0.6823, 0.005, 0.6873], ["O", 0.172, 0.6569, 0.7395], ["Sc", 0.6702, 0.1733, 0.9367], ["Sc", 0.347, 0.5291, 0.6586], ["Sc", 0.5176, 0.8616, 0.663], ["O", 0.8398, 0.3335, 0.9137], ["O", 0.7958, 0.0565, 0.752], ["Sc", 0.4792, 0.3119, 0.9357], ["O", 0.0178, 0.196, 0.8067], ["O", 0.3342, 0.3906, 0.8064], ["O", 0.1688, 0.8181, 0.9625], ["O", 0.6654, 0.8362, 0.9603], ["Nd", 0.6428, 0.7706, 0.7571], ["Sc", 0.8571, 0.5341, 0.6707], ["Sc", 0.6692, 0.66, 0.6671], ["O", 0.3344, 0.1717, 0.9597], ["Nd", 0.9853, 0.3292, 0.6711], ["O", 0.4445, 0.8548, 0.8003], ["Sc", 0.861, 0.6815, 0.8778], ["Sc", 0.4308, 0.6818, 0.8215], ["N", 0.1803, 0.0116, 0.6917], ["Sc", 0.17, 0.8806, 0.8424], ["O", 0.0197, 0.4014, 0.8492], ["O", 0.6669, 0.9977, 0.9117], ["O", 0.9972, 0.8694, 0.8608], ["O", 0.0654, 0.3291, 0.7486], ["N", 0.365, 0.3686, 0.9083]]}, "structure_after_r2scan": {"lattice_angstrom": [[9.567, 5.524, 0.0], [-9.567, 5.524, 0.0], [0.0, 0.0, 46.771]], "sites_fractional": [["Ga", 0.0003, 0.5008, 0.601], ["Ga", 0.1681, 0.8374, 0.6], ["Ga", 0.0003, 0.9994, 0.5985], ["Ga", 0.1695, 0.3344, 0.6009], ["Ga", 0.3354, 0.6711, 0.5978], ["Ga", 0.3354, 0.1657, 0.6015], ["Ga", 0.5043, 0.5057, 0.6009], ["Ga", 0.6674, 0.8341, 0.5999], ["Ga", 0.498, 0.0005, 0.6011], ["Ga", 0.6681, 0.3347, 0.593], ["Ga", 0.8324, 0.6676, 0.6028], ["Ga", 0.8377, 0.1675, 0.6009], ["N", 0.1653, 0.6678, 0.5864], ["N", 0.3352, 0.0026, 0.5859], ["N", 0.17, 0.1686, 0.5867], ["N", 0.3348, 0.5013, 0.5864], ["N", 0.5027, 0.8378, 0.5858], ["N", 0.5001, 0.3352, 0.5869], ["N", 0.6687, 0.6688, 0.5861], ["N", 0.8341, 0.0008, 0.5858], ["N", 0.6683, 0.1665, 0.5869], ["N", 0.8355, 0.5017, 0.5862], ["N", 0.9994, 0.8322, 0.5861], ["N", 0.0035, 0.3361, 0.5869], ["Ga", 0.1662, 0.667, 0.5446], ["Ga", 0.3334, 0.0002, 0.5447], ["Ga", 0.1671, 0.1671, 0.5449], ["Ga", 0.3332, 0.4997, 0.5447], ["Ga", 0.5009, 0.8342, 0.5444], ["Ga", 0.4979, 0.3335, 0.5442], ["Ga", 0.6675, 0.6673, 0.5449], ["Ga", 0.8332, 0.9997, 0.5445], ["Ga", 0.6668, 0.1645, 0.5442], ["Ga", 0.8358, 0.5027, 0.5441], ["Ga", 0.9997, 0.8327, 0.5448], ["Ga", 0.001, 0.334, 0.5451], ["N", 0.0, 0.5, 0.5307], ["N", 0.1667, 0.8333, 0.5307], ["N", 0.0, 0.0, 0.5307], ["N", 0.1667, 0.3333, 0.5307], ["N", 0.3333, 0.6667, 0.5307], ["N", 0.3333, 0.1667, 0.5307], ["N", 0.5, 0.5, 0.5307], ["N", 0.6667, 0.8333, 0.5307], ["N", 0.5, 0.0, 0.5307], ["N", 0.6667, 0.3333, 0.5307], ["N", 0.8333, 0.6667, 0.5307], ["N", 0.8333, 0.1667, 0.5307], ["Ga", 0.0, 0.5, 0.4888], ["Ga", 0.1667, 0.8333, 0.4888], ["Ga", 0.0, 0.0, 0.4888], ["Ga", 0.1667, 0.3333, 0.4888], ["Ga", 0.3333, 0.6667, 0.4888], ["Ga", 0.3333, 0.1667, 0.4888], ["Ga", 0.5, 0.5, 0.4888], ["Ga", 0.6667, 0.8333, 0.4888], ["Ga", 0.5, 0.0, 0.4888], ["Ga", 0.6667, 0.3333, 0.4888], ["Ga", 0.8333, 0.6667, 0.4888], ["Ga", 0.8333, 0.1667, 0.4888], ["N", 0.1667, 0.6667, 0.4751], ["N", 0.3333, 1.0, 0.4751], ["N", 0.1667, 0.1667, 0.4751], ["N", 0.3333, 0.5, 0.4751], ["N", 0.5, 0.8333, 0.4751], ["N", 0.5, 0.3333, 0.4751], ["N", 0.6667, 0.6667, 0.4751], ["N", 0.8333, 1.0, 0.4751], ["N", 0.6667, 0.1667, 0.4751], ["N", 0.8333, 0.5, 0.4751], ["N", 0.0, 0.8333, 0.4751], ["N", 1.0, 0.3333, 0.4751], ["Ga", 0.1667, 0.6667, 0.4333], ["Ga", 0.3333, 1.0, 0.4333], ["Ga", 0.1667, 0.1667, 0.4333], ["Ga", 0.3333, 0.5, 0.4333], ["Ga", 0.5, 0.8333, 0.4333], ["Ga", 0.5, 0.3333, 0.4333], ["Ga", 0.6667, 0.6667, 0.4333], ["Ga", 0.8333, 1.0, 0.4333], ["Ga", 0.6667, 0.1667, 0.4333], ["Ga", 0.8333, 0.5, 0.4333], ["Ga", 0.0, 0.8333, 0.4333], ["Ga", 1.0, 0.3333, 0.4333], ["N", 0.0, 0.5, 0.4196], ["N", 0.1667, 0.8333, 0.4196], ["N", 0.0, 0.0, 0.4196], ["N", 0.1667, 0.3333, 0.4196], ["N", 0.3333, 0.6667, 0.4196], ["N", 0.3333, 0.1667, 0.4196], ["N", 0.5, 0.5, 0.4196], ["N", 0.6667, 0.8333, 0.4196], ["N", 0.5, 0.0, 0.4196], ["N", 0.6667, 0.3333, 0.4196], ["N", 0.8333, 0.6667, 0.4196], ["N", 0.8333, 0.1667, 0.4196], ["Ga", 0.0, 0.5, 0.3778], ["Ga", 0.1667, 0.8333, 0.3778], ["Ga", 0.0, 0.0, 0.3778], ["Ga", 0.1667, 0.3333, 0.3778], ["Ga", 0.3333, 0.6667, 0.3778], ["Ga", 0.3333, 0.1667, 0.3778], ["Ga", 0.5, 0.5, 0.3778], ["Ga", 0.6667, 0.8333, 0.3778], ["Ga", 0.5, 0.0, 0.3778], ["Ga", 0.6667, 0.3333, 0.3778], ["Ga", 0.8333, 0.6667, 0.3778], ["Ga", 0.8333, 0.1667, 0.3778], ["N", 0.1667, 0.6667, 0.3641], ["N", 0.3333, 1.0, 0.3641], ["N", 0.1667, 0.1667, 0.3641], ["N", 0.3333, 0.5, 0.3641], ["N", 0.5, 0.8333, 0.3641], ["N", 0.5, 0.3333, 0.3641], ["N", 0.6667, 0.6667, 0.3641], ["N", 0.8333, 1.0, 0.3641], ["N", 0.6667, 0.1667, 0.3641], ["N", 0.8333, 0.5, 0.3641], ["N", 0.0, 0.8333, 0.3641], ["N", 1.0, 0.3333, 0.3641], ["H", 0.3333, 1.0, 0.3423], ["H", 0.1667, 0.1667, 0.3423], ["H", 0.3333, 0.5, 0.3423], ["H", 0.5, 0.8333, 0.3423], ["H", 0.6667, 0.6667, 0.3423], ["H", 0.6667, 0.1667, 0.3423], ["H", 0.8333, 0.5, 0.3423], ["H", 0.0, 0.8333, 0.3423], ["H", 1.0, 0.3333, 0.3423], ["Ga", 0.9982, 0.4979, 1.0], ["Ga", 0.1665, 0.8321, 0.0004], ["Ga", 0.9975, 0.9999, 0.0002], ["Ga", 0.1648, 0.3313, 1.0], ["Ga", 0.3325, 0.6653, 0.0006], ["Ga", 0.3316, 0.1651, 0.9989], ["Ga", 0.4995, 0.4977, 0.0004], ["Ga", 0.6651, 0.8329, 0.0004], ["Ga", 0.4985, 0.9991, 0.9998], ["Ga", 0.6643, 0.3322, 0.9998], ["Ga", 0.8336, 0.6662, 0.9998], ["Ga", 0.8322, 0.1659, 0.0001], ["N", 0.1651, 0.6637, 0.0138], ["N", 0.3328, 0.9989, 0.0135], ["N", 0.165, 0.1655, 0.0135], ["N", 0.333, 0.4987, 0.0136], ["N", 0.4986, 0.8322, 0.0138], ["N", 0.4995, 0.3324, 0.0138], ["N", 0.6665, 0.6664, 0.0134], ["N", 0.8304, 0.9994, 0.0139], ["N", 0.6658, 0.1666, 0.0134], ["N", 0.8322, 0.4987, 0.0133], ["N", 0.9993, 0.833, 0.0135], ["N", 0.9982, 0.3321, 0.0137], ["Ga", 0.1664, 0.6662, 0.0554], ["Ga", 0.3335, 0.0002, 0.0552], ["Ga", 0.1668, 0.1666, 0.0551], ["Ga", 0.3333, 0.4998, 0.0554], ["Ga", 0.4999, 0.8334, 0.0555], ["Ga", 0.4999, 0.333, 0.0553], ["Ga", 0.6668, 0.6667, 0.0553], ["Ga", 0.833, 0.0001, 0.0555], ["Ga", 0.6666, 0.1668, 0.0552], ["Ga", 0.8331, 0.4998, 0.0552], ["Ga", 0.9999, 0.8333, 0.0553], ["Ga", 0.9998, 0.3332, 0.0554], ["N", 0.0, 0.5, 0.0692], ["N", 0.1667, 0.8333, 0.0692], ["N", 0.0, 0.0, 0.0692], ["N", 0.1667, 0.3333, 0.0692], ["N", 0.3333, 0.6667, 0.0692], ["N", 0.3333, 0.1667, 0.0692], ["N", 0.5, 0.5, 0.0692], ["N", 0.6667, 0.8333, 0.0692], ["N", 0.5, 0.0, 0.0692], ["N", 0.6667, 0.3333, 0.0692], ["N", 0.8333, 0.6667, 0.0692], ["N", 0.8333, 0.1667, 0.0692], ["Ga", 0.0, 0.5, 0.1111], ["Ga", 0.1667, 0.8333, 0.1111], ["Ga", 0.0, 0.0, 0.1111], ["Ga", 0.1667, 0.3333, 0.1111], ["Ga", 0.3333, 0.6667, 0.1111], ["Ga", 0.3333, 0.1667, 0.1111], ["Ga", 0.5, 0.5, 0.1111], ["Ga", 0.6667, 0.8333, 0.1111], ["Ga", 0.5, 0.0, 0.1111], ["Ga", 0.6667, 0.3333, 0.1111], ["Ga", 0.8333, 0.6667, 0.1111], ["Ga", 0.8333, 0.1667, 0.1111], ["N", 0.1667, 0.6667, 0.1247], ["N", 0.3333, 1.0, 0.1247], ["N", 0.1667, 0.1667, 0.1247], ["N", 0.3333, 0.5, 0.1247], ["N", 0.5, 0.8333, 0.1247], ["N", 0.5, 0.3333, 0.1247], ["N", 0.6667, 0.6667, 0.1247], ["N", 0.8333, 1.0, 0.1247], ["N", 0.6667, 0.1667, 0.1247], ["N", 0.8333, 0.5, 0.1247], ["N", 0.0, 0.8333, 0.1247], ["N", 1.0, 0.3333, 0.1247], ["Ga", 0.1667, 0.6667, 0.1666], ["Ga", 0.3333, 1.0, 0.1666], ["Ga", 0.1667, 0.1667, 0.1666], ["Ga", 0.3333, 0.5, 0.1666], ["Ga", 0.5, 0.8333, 0.1666], ["Ga", 0.5, 0.3333, 0.1666], ["Ga", 0.6667, 0.6667, 0.1666], ["Ga", 0.8333, 1.0, 0.1666], ["Ga", 0.6667, 0.1667, 0.1666], ["Ga", 0.8333, 0.5, 0.1666], ["Ga", 0.0, 0.8333, 0.1666], ["Ga", 1.0, 0.3333, 0.1666], ["N", 0.0, 0.5, 0.1803], ["N", 0.1667, 0.8333, 0.1803], ["N", 0.0, 0.0, 0.1803], ["N", 0.1667, 0.3333, 0.1803], ["N", 0.3333, 0.6667, 0.1803], ["N", 0.3333, 0.1667, 0.1803], ["N", 0.5, 0.5, 0.1803], ["N", 0.6667, 0.8333, 0.1803], ["N", 0.5, 0.0, 0.1803], ["N", 0.6667, 0.3333, 0.1803], ["N", 0.8333, 0.6667, 0.1803], ["N", 0.8333, 0.1667, 0.1803], ["Ga", 0.0, 0.5, 0.2221], ["Ga", 0.1667, 0.8333, 0.2221], ["Ga", 0.0, 0.0, 0.2221], ["Ga", 0.1667, 0.3333, 0.2221], ["Ga", 0.3333, 0.6667, 0.2221], ["Ga", 0.3333, 0.1667, 0.2221], ["Ga", 0.5, 0.5, 0.2221], ["Ga", 0.6667, 0.8333, 0.2221], ["Ga", 0.5, 0.0, 0.2221], ["Ga", 0.6667, 0.3333, 0.2221], ["Ga", 0.8333, 0.6667, 0.2221], ["Ga", 0.8333, 0.1667, 0.2221], ["N", 0.1667, 0.6667, 0.2358], ["N", 0.3333, 1.0, 0.2358], ["N", 0.1667, 0.1667, 0.2358], ["N", 0.3333, 0.5, 0.2358], ["N", 0.5, 0.8333, 0.2358], ["N", 0.5, 0.3333, 0.2358], ["N", 0.6667, 0.6667, 0.2358], ["N", 0.8333, 1.0, 0.2358], ["N", 0.6667, 0.1667, 0.2358], ["N", 0.8333, 0.5, 0.2358], ["N", 0.0, 0.8333, 0.2358], ["N", 1.0, 0.3333, 0.2358], ["H", 0.3333, 1.0, 0.2576], ["H", 0.1667, 0.1667, 0.2576], ["H", 0.3333, 0.5, 0.2576], ["H", 0.5, 0.8333, 0.2576], ["H", 0.6667, 0.6667, 0.2576], ["H", 0.6667, 0.1667, 0.2576], ["H", 0.8333, 0.5, 0.2576], ["H", 0.0, 0.8333, 0.2576], ["H", 1.0, 0.3333, 0.2576], ["O", 0.9839, 0.652, 0.9122], ["N", 0.0205, 0.6873, 0.6872], ["O", 0.2553, 0.9063, 0.7569], ["O", 0.3604, 0.9818, 0.8528], ["O", 0.6704, 0.4967, 0.6907], ["Sc", 0.0537, 0.8608, 0.7824], ["O", 0.4535, 0.1386, 0.7953], ["O", 0.9852, 0.1675, 0.911], ["O", 0.3311, 0.8312, 0.6871], ["Sc", 0.1725, 0.1893, 0.896], ["Sc", 0.8343, 0.004, 0.9357], ["Sc", 0.977, 0.9982, 0.8339], ["O", 0.808, 0.8296, 0.9121], ["O", 0.8515, 0.557, 0.8421], ["Sc", 0.252, 0.7291, 0.7777], ["O", 0.1596, 0.6708, 0.8562], ["Sc", 0.7341, 0.6338, 0.8166], ["Nd", 0.059, 0.0777, 0.7294], ["Sc", 0.6464, 0.3344, 0.7141], ["Sc", 0.0263, 0.5385, 0.8232], ["O", 0.4932, 0.1351, 0.704], ["Sc", 0.6701, 0.6647, 0.938], ["O", 0.6637, 0.3287, 0.9595], ["N", 0.208, 0.535, 0.8008], ["O", 0.3381, 0.6806, 0.6374], ["O", 0.5002, 0.4981, 0.9603], ["N", 0.1013, 0.7305, 0.8028], ["Sc", 0.6744, 0.3032, 0.7912], ["O", 0.8875, 0.3814, 0.7806], ["Sc", 0.3497, 0.6829, 0.7163], ["O", 0.5758, 0.6681, 0.8048], ["N", 0.2704, 0.1903, 0.7568], ["O", 0.9945, 0.502, 0.6409], ["O", 0.6862, 0.1667, 0.8241], ["O", 0.2116, 0.0323, 0.9029], ["Sc", 0.1696, 0.683, 0.6618], ["O", 0.5037, 0.5208, 0.6396], ["Sc", 0.669, 0.8371, 0.8772], ["O", 0.6646, 0.8408, 0.6394], ["O", 0.5254, 0.1766, 0.9101], ["Sc", 0.9933, 0.8319, 0.6636], ["O", 0.0146, 0.1493, 0.6865], ["Sc", 0.8254, 0.492, 0.9344], ["O", 0.3326, 0.5126, 0.8582], ["Sc", 0.496, 0.8348, 0.9372], ["Sc", 0.3274, 0.4867, 0.938], ["Sc", 0.2947, 0.6569, 0.88], ["O", 0.3353, 0.1598, 0.6408], ["Sc", 0.0034, 0.3323, 0.9346], ["O", 0.5004, 0.6618, 0.911], ["O", 0.4872, 0.9978, 0.6401], ["O", 0.1504, 0.9973, 0.8149], ["Sc", 0.3691, 0.0045, 0.8949], ["O", 0.8347, 0.1675, 0.9598], ["O", 0.8309, 0.8369, 0.6843], ["O", 0.8242, 0.655, 0.9601], ["Sc", 0.8303, 0.9956, 0.664], ["Sc", 0.2633, 0.4253, 0.7703], ["N", 0.842, 0.3698, 0.7059], ["O", 0.4847, 0.792, 0.8585], ["O", 0.8734, 0.8312, 0.8026], ["O", 0.6756, 0.5165, 0.9107], ["Sc", 0.3567, 0.0261, 0.6701], ["O", 0.3279, 0.8116, 0.9112], ["O", 0.5188, 0.9964, 0.9607], ["Sc", 0.3941, 0.1028, 0.749], ["Sc", 0.1339, 0.8214, 0.7196], ["Sc", 0.9085, 0.2068, 0.78], ["Nd", 0.8165, 0.2005, 0.8673], ["Sc", 0.4884, 0.5115, 0.882], ["O", 0.1614, 0.3496, 0.961], ["O", 0.9928, 0.495, 0.9596], ["O", 0.1386, 0.1817, 0.8556], ["O", 0.1703, 0.843, 0.6392], ["O", 0.8523, 0.1657, 0.6392], ["O", 0.9964, 0.8551, 0.7414], ["Sc", 0.491, 0.0092, 0.8205], ["Sc", 0.166, 0.1484, 0.6605], ["O", 0.6729, 0.6584, 0.8608], ["O", 0.1864, 0.3364, 0.6412], ["O", 0.6743, 0.474, 0.7912], ["O", 0.3346, 0.6687, 0.9604], ["N", 0.8249, 0.6564, 0.6422], ["Sc", 0.296, 0.1858, 0.7998], ["Sc", 0.1649, 0.3502, 0.8327], ["O", 0.1765, 0.5105, 0.9143], ["O", 0.2012, 0.5294, 0.6864], ["O", 0.4957, 0.8734, 0.7359], ["O", 0.4002, 0.5993, 0.7494], ["Sc", 0.1587, 0.6628, 0.9375], ["O", 0.8116, 0.9956, 0.8555], ["Sc", 0.9851, 0.4515, 0.7411], ["O", 0.6211, 0.219, 0.7509], ["Sc", 0.6428, 0.061, 0.7246], ["O", 0.0041, 0.0009, 0.6382], ["O", 0.9732, 0.9899, 0.9614], ["O", 0.488, 0.6763, 0.6855], ["Nd", 0.0354, 0.8712, 0.9306], ["O", 0.679, 0.0016, 0.6872], ["O", 0.1588, 0.6429, 0.7385], ["Sc", 0.6625, 0.1628, 0.9363], ["Sc", 0.344, 0.5268, 0.6585], ["Sc", 0.515, 0.8595, 0.6633], ["O", 0.831, 0.323, 0.9135], ["O", 0.7796, 0.0466, 0.7542], ["Sc", 0.4775, 0.3064, 0.9352], ["O", 0.024, 0.1694, 0.8053], ["O", 0.3263, 0.3733, 0.8069], ["O", 0.1568, 0.8122, 0.9615], ["O", 0.6595, 0.8285, 0.9602], ["Nd", 0.6145, 0.8017, 0.7661], ["Sc", 0.8513, 0.5265, 0.6711], ["Sc", 0.6663, 0.6565, 0.668], ["O", 0.3404, 0.1736, 0.9607], ["Nd", 0.9868, 0.3297, 0.6732], ["O", 0.45, 0.8342, 0.798], ["Sc", 0.8499, 0.6537, 0.8766], ["Sc", 0.4135, 0.655, 0.8229], ["N", 0.1757, 0.0073, 0.6913], ["Sc", 0.1516, 0.8429, 0.8418], ["O", 0.9986, 0.3652, 0.8458], ["O", 0.661, 0.9894, 0.9114], ["O", 0.9902, 0.8451, 0.8622], ["O", 0.0597, 0.3182, 0.7491], ["N", 0.357, 0.3592, 0.9088]]}, "definitions": "The barrier for holes is the channel's valence edge less the insulator's, and that for electrons is the insulator's conduction edge less the channel's. By our own rule, the glass's valence edge passes over one filled level for every 20 anions, which in oxides usually puts it 0.2 to 0.7 eV under the highest, and with nitrogen can put it further. Its conduction edge passes over up to as many empty levels that are spread over fewer than ten atoms.", "run_times": ["r²SCAN and HSE06 on the channel's crystal in our DFT code (4 atoms): 11 s on 16 vCPUs (Intel Xeon).", "melt, quench and vibrations of the glass with PET-MAD, 6 runs (102 atoms): 1,463 to 1,666 s each on 4 vCPUs (AMD EPYC, Intel Xeon).", "r²SCAN relaxation of the glass in our DFT code, 6 runs (102 atoms): 196 to 900 s each on 16 vCPUs (AMD EPYC, Intel Xeon).", "levels of the glass in our DFT code, once with HSE06 and twice with dielectric-dependent PBE0, 6 runs (102 atoms): 392 to 574 s each on 16 vCPUs (Intel Xeon).", "melt and quench of the insulator on the channel with PET-MAD, 10 runs (293 atoms): 1,364 to 2,075 s each on 16 vCPUs (AMD EPYC).", "r²SCAN relaxation of the stack in our DFT code, 10 runs (383 atoms): 501 to 1,733 s each on 16 vCPUs (Intel Xeon)."]}